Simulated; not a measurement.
{"material": "amorphous HfAl₂O₅", "defect": "interstitial B", "method": "These results are calculated by density functional theory, in the hybrid HSE06 unless a key names another functional. The film is modelled by 6 periodic cells, with no surface, which were chosen from 8 for a low energy and a wide gap. First the learned potential PET-MAD-S 1.6 quenched them from the melt at about 70 K/ps, with springs to keep hot anions from pairing. r²SCAN then aged each by keeping whichever of over 100 local disturbances lowered it, and r²SCAN+rVV10 relaxed it to zero stress. Plain r²SCAN then relaxed its atoms once more. Each site is a random hollow of a cell. The film only relaxes about the defect, and isn't melted or annealed with it, so an impurity that was there during growth may be bonded otherwise. The search can move the defect by a bond or more, and to another place at each charge. Our plane-wave PAW DFT code relaxed each charge at fixed volume and spin, first in r²SCAN (500 eV) from distorted starts and from the neighbouring charges' structures, and then in HSE06 (450 eV) from the best of those, at the k-point (¼, ¼, ¼), with Γ too for the band edges. Spin–orbit coupling and zero-point motion are left out. Charged cells have Kumagai and Oba's correction, and vertical levels that of Gake et al., both in our own code, with the film's dielectric constants from perturbation theory in r²SCAN, at Γ in one to three of its cells.", "known_error": "In our tests, mostly on vacancies, H and main-group guests in oxides and nitrides, a site's thermodynamic level in HSE06 moved by 0.05 eV in VASP at the same structures (root mean square), by 0.2 in a cell four times as large, and by 0.2 with 60% more starts, which moved a mean of six sites by 0.1. Most hardly moved, and a few by 1 eV or more. Those starts moved HSE06's vertical levels by 0.4 eV, and formation energies in both HSE06 and r²SCAN by 0.2, apart from two sites in Si₃N₄. Where we compared them, HSE06's gaps of such cells lay from about 1.5 eV under measured ones (SiO₂ and AlN) to about 1 over (Nb₂O₅), so whether a level near an edge is in a real film's gap isn't settled.", "check_against_measurements": "In HSE06, eleven vertical levels in amorphous oxides were 0.9 eV from measured absorption, photoemission and detrapping energies (root mean square), which misses our bar of 0.6, though an absorption also has the attraction that these leave out. The error in a change was 1.2 eV, against 2.1 for predicting none. HSE06's thermodynamic levels in two silicate glasses failed against redox potentials in melts: under 80% of pairs were in order, and changes were worse than predicting none. A melt compensates each charge and these cells don't, and the errors follow the defect's charge, by about 1 eV for each unit.", "definitions": "A level is the Fermi level at which two relaxed charges are equal in energy, whatever barrier lies between them. A vertical level keeps the atoms of its first charge, and has no attraction between electron and hole. Each method's edges are its own highest filled and lowest empty levels of the same cell with nothing added. They can be tail states, and they and the film's own traps can lie on the miscoordinated atoms that a fast quench leaves. U is the level at which a charge gains an electron less that at which it loses one. It is given only at sites where every carrier is on or beside the defect, and the spin on the B changes in both steps with no bond between anions made or broken, so its mean needn't be the difference of the mean levels. A carrier counts as spread if under about half of it lies in a sphere of 15 atoms' volume. So small a cell can't hold a shallow, hydrogen-like state. A state with no unpaired electron is spin-restricted. Each method has its own state of each charge, which is the lowest that it found, except that one with a spread carrier has to be 0.7 eV lower to count, and one with a carrier trapped elsewhere 0.5 eV. Charges that weren't tried can be lower, as the film itself can trap further carriers. A bond is any contact within 0.45 Å of the covalent radii's sum that no third atom bridges at over 80°. Formation energies have the Fermi level at the method's own valence edge, and exchange atoms with α-rhombohedral B. They leave out what the glass itself gained, where undoing the defect shows a gain. If the B held all the change, its formal valence would be the charge. An atom's spin or share is that in its Voronoi cell.", "charges_tried": ["+3", "+2", "+1"], "site": "4 of 6", "place_angstrom": [9.25, 1.26, 9.62], "the_host_cells_atoms_by_number_of_bonds_in_r2scan": {"Al": {"4": 11, "5": 14, "6": 3}, "Hf": {"5": 1, "6": 5, "7": 7, "8": 1}, "O": {"3": 56, "4": 14}}, "structure_before_relaxing_made_from_the_r2scan_host": {"lattice_angstrom": [[10.934, -0.14, -0.253], [-0.141, 10.723, 0.307], [-0.256, 0.307, 10.741]], "positions_angstrom": {"Al1": [0.9, 2.64, 5.91], "Al2": [6.84, 1.38, 4.79], "Al3": [3.0, 7.56, 7.32], "Al4": [10.13, 5.94, 3.9], "Al5": [8.46, 6.09, 8.1], "Al6": [3.9, 10.09, 0.85], "Al7": [1.89, 6.0, 2.63], "Al8": [7.35, 5.9, 5.12], "Al9": [3.39, 3.3, 1.44], "Al10": [8.33, 7.01, 1.86], "Al11": [2.04, 9.38, 3.43], "Al12": [5.08, 3.22, 9.23], "Al13": [4.95, 5.26, 10.71], "Al14": [5.94, 6.22, 2.27], "Al15": [8.97, 0.22, 1.01], "Al16": [9.82, 8.04, 5.86], "Al17": [10.55, 1.04, 7.69], "Al18": [1.89, 9.73, 9.58], "Al19": [10.2, 8.96, 8.16], "Al20": [4.28, 7.53, 0.59], "Al21": [4.8, 0.83, 2.6], "Al22": [3.01, 4.69, 5.43], "Al23": [5.06, 3.91, 3.64], "Al24": [5.84, 6.25, 7.98], "Al25": [6.7, 0.94, -0.03], "Al26": [0.56, 5.75, 6.93], "Al27": [4.24, 2.04, 6.36], "Al28": [8.37, 3.32, 3.87], "Hf29": [4.0, 7.22, 4.4], "Hf30": [5.2, 9.39, 6.72], "Hf31": [0.33, 3.38, 2.32], "Hf32": [2.12, 2.41, 9.11], "Hf33": [7.44, 0.82, 7.65], "Hf34": [1.56, 6.05, 10.22], "Hf35": [10.25, 0.5, 3.95], "Hf36": [8.27, 3.82, 0.59], "Hf37": [10.69, 8.16, 0.79], "Hf38": [6.69, 8.68, 10.14], "Hf39": [0.94, 0.61, 0.81], "Hf40": [10.09, 3.58, 8.93], "Hf41": [7.44, 9.19, 4.22], "Hf42": [1.86, 10.45, 6.56], "O43": [3.47, 10.21, 2.67], "O44": [1.66, 6.58, 8.1], "O45": [9.22, 10.41, 8.23], "O46": [0.13, 1.85, 9.86], "O47": [1.21, 11.11, 8.51], "O48": [4.93, 4.64, 1.82], "O49": [6.63, 3.05, 3.89], "O50": [6.11, 0.31, 3.58], "O51": [8.25, 7.4, 5.01], "O52": [1.39, 4.44, 6.02], "O53": [7.1, 5.65, 6.84], "O54": [1.16, 10.37, 4.58], "O55": [1.91, 2.19, 1.54], "O56": [6.97, 10.4, 6.09], "O57": [7.01, 7.81, 2.64], "O58": [2.44, 1.8, 5.98], "O59": [3.19, 5.27, 3.77], "O60": [5.22, 0.73, 0.87], "O61": [6.11, 3.84, 10.69], "O62": [9.22, 3.45, 2.39], "O63": [10.06, 10.07, 0.39], "O64": [6.19, 1.78, 9.06], "O65": [8.75, 7.68, 0.3], "O66": [9.27, 7.61, 7.56], "O67": [0.29, 8.8, 9.83], "O68": [1.02, 6.71, 1.07], "O69": [3.43, 6.35, 10.47], "O70": [-0.01, 1.0, 6.14], "O71": [8.74, 4.92, 4.53], "O72": [2.76, 9.15, 8.17], "O73": [6.19, 1.91, 6.39], "O74": [0.29, 9.06, 6.97], "O75": [4.41, 7.23, 2.35], "O76": [7.53, 10.19, 0.2], "O77": [0.53, 2.8, 7.7], "O78": [6.3, 9.81, 8.47], "O79": [2.5, 0.6, 10.35], "O80": [4.18, 0.24, 6.24], "O81": [8.42, 4.79, 9.39], "O82": [3.49, 6.19, 6.14], "O83": [5.21, 9.02, 0.2], "O84": [3.61, 3.36, 10.44], "O85": [7.11, 7.07, 8.9], "O86": [5.04, 4.98, 8.83], "O87": [10.49, 1.15, 1.88], "O88": [10.36, 3.62, 0.23], "O89": [-0.1, 6.77, 5.61], "O90": [3.15, 8.67, 5.77], "O91": [0.32, 2.59, 4.22], "O92": [8.98, 2.14, 7.96], "O93": [8.61, 1.71, 4.59], "O94": [10.08, 5.15, 7.61], "O95": [7.62, 5.42, 1.79], "O96": [0.99, 9.52, 2.05], "O97": [8.11, 1.76, 0.65], "O98": [5.64, 8.34, 5.02], "O99": [4.2, 2.47, 2.83], "O100": [4.32, 3.54, 5.32], "O101": [2.15, 4.62, 1.44], "O102": [9.31, 9.54, 5.07], "O103": [4.77, 7.62, 7.74], "O104": [9.88, 7.18, 2.62], "O105": [5.92, 6.62, 0.36], "O106": [5.86, 5.68, 4.08], "O107": [2.15, 7.62, 3.52], "O108": [1.23, 4.25, 9.55], "O109": [3.85, 2.57, 8.04], "O110": [8.52, 10.3, 2.91], "O111": [0.46, 5.19, 3.32], "O112": [2.63, 8.92, 11.02], "B113": [9.25, 1.26, 9.62]}}, "gap_in_hse06_ev": 5.54, "gap_in_r2scan_ev": 4.41, "levels": [{"charges": "+3/+2", "above_valence_edge_in_hse06_ev": 4.27, "below_conduction_edge_in_hse06_ev": 1.27, "above_valence_edge_in_r2scan_ev": 3.34}, {"charges": "+2/+1", "above_valence_edge_in_hse06_ev": 2.58, "below_conduction_edge_in_hse06_ev": 2.96, "above_valence_edge_in_r2scan_ev": 1.76}, {"charges": "+3/+1", "above_valence_edge_in_hse06_ev": 3.42, "below_conduction_edge_in_hse06_ev": 2.11, "above_valence_edge_in_r2scan_ev": 2.55}], "vertical_levels": [{"from_charge": "+2", "to_charge": "+3", "above_valence_edge_in_hse06_ev": 1.83, "below_conduction_edge_in_hse06_ev": 3.71}, {"from_charge": "+2", "to_charge": "+1", "above_valence_edge_in_hse06_ev": 5.27, "below_conduction_edge_in_hse06_ev": 0.27}, {"from_charge": "+1", "to_charge": "+2", "above_valence_edge_in_hse06_ev": 0.17, "below_conduction_edge_in_hse06_ev": 5.37}], "u_by_charge_in_hse06_ev": {"+2": -1.69}, "states_in_hse06": [{"charge": "+3", "unpaired_electrons": 0, "lowest_of_the_charges_tried_at_fermi_levels": "below 3.42 eV", "formation_energy_in_r2scan_ev": -6.46, "correction_included_in_hse06_ev": 1.58, "bonds_of_the_added_B": "O at 1.34, O at 1.38, O at 1.38 Å", "unpaired_electrons_tried_in_either_method": [0], "starts": {"HSE06": 1, "r²SCAN": 14}, "largest_force_ev_per_angstrom": 0.025, "relaxed_positions_of_atoms_that_moved_over_0.15_angstrom": {"Al12": [4.92, 3.3, 9.06], "Al15": [9.09, 0.46, 1.22], "Al19": [10.48, 8.7, 8.21], "Al25": [6.49, 1.67, 0.11], "Hf33": [7.16, 0.87, 7.74], "Hf37": [10.77, 8.06, 0.87], "Hf38": [6.67, 8.62, 9.99], "Hf39": [1.12, 0.66, 0.83], "O45": [9.55, 10.19, 8.66], "O63": [9.97, 10.17, 0.33], "O64": [5.98, 1.87, 9.11], "O67": [0.45, 8.77, 9.94], "O76": [7.92, 10.26, -0.7], "O78": [6.04, 9.8, 8.44], "O83": [5.41, 9.06, 0.34], "O92": [8.97, 1.88, 8.04], "O109": [3.73, 2.7, 7.92], "O112": [2.79, 9.0, 11.02], "B113": [9.13, -0.3, 9.59]}}, {"charge": "+2", "unpaired_electrons": 1, "carriers": "on or beside the defect", "formation_energy_in_r2scan_ev": -3.12, "correction_included_in_hse06_ev": 0.76, "bonds_of_the_added_B": "O at 1.41, O at 1.44, O at 1.44 Å", "atoms_with_most_spin": [{"atom": "B113", "spin": 0.44}, {"atom": "Hf38", "spin": 0.17, "from_the_added_atom_angstrom": 2.6, "bonds": "O at 2.01, O at 2.06, O at 2.07, O at 2.15, O at 2.28, O at 2.30 Å"}], "other_minima": [{"uncorrected_energy_over_this_in_hse06_ev": -0.42, "unpaired_electrons": 1, "carriers": "some trapped elsewhere in the film"}], "unpaired_electrons_tried_in_either_method": [1], "starts": {"HSE06": 2, "r²SCAN": 25}, "largest_force_ev_per_angstrom": 0.036, "relaxed_positions_of_atoms_that_moved_over_0.15_angstrom": {"Al12": [4.9, 3.32, 9.06], "Al15": [9.0, 0.37, 1.04], "Al19": [10.36, 8.79, 8.21], "Al25": [6.49, 1.68, 0.1], "Hf33": [7.21, 0.91, 7.77], "Hf37": [10.74, 8.04, 0.86], "O45": [9.43, 10.31, 8.57], "O64": [5.99, 1.91, 9.1], "O76": [7.9, 10.45, -0.45], "O83": [5.44, 9.07, 0.33], "O109": [3.71, 2.7, 7.93], "O112": [2.81, 8.99, 10.99], "B113": [9.01, -0.55, 9.59]}}, {"charge": "+1", "unpaired_electrons": 0, "carriers": "on or beside the defect", "lowest_of_the_charges_tried_at_fermi_levels": "above 3.42 eV", "formation_energy_in_r2scan_ev": -1.36, "correction_included_in_hse06_ev": 0.19, "bonds_of_the_added_B": "O at 1.35, O at 1.44, Al at 2.40 Å", "unpaired_electrons_tried_in_either_method": [0, 2], "starts": {"HSE06": 1, "r²SCAN": 44}, "largest_force_ev_per_angstrom": 0.04, "relaxed_positions_of_atoms_that_moved_over_0.15_angstrom": {"Al7": [1.92, 5.94, 2.93], "Al18": [1.88, 9.94, 9.69], "Al19": [11.32, 7.79, 8.01], "Al22": [3.14, 4.68, 5.57], "Al26": [0.44, 5.59, 6.68], "Hf34": [1.37, 5.81, 10.62], "Hf37": [10.83, 7.88, 0.74], "O44": [1.47, 6.57, 7.71], "O45": [11.06, 9.76, 10.06], "O47": [1.37, 11.21, 8.45], "O58": [2.51, 1.71, 5.84], "O59": [3.26, 5.3, 3.92], "O63": [9.53, 10.23, -1.97], "O65": [8.78, 7.83, 0.32], "O66": [9.56, 7.44, 7.57], "O67": [0.17, 7.33, 9.96], "O68": [1.23, 6.71, 1.51], "O69": [3.25, 6.36, 10.53], "O72": [2.22, 8.78, 8.44], "O79": [2.6, 0.72, 10.34], "O80": [4.16, 0.18, 6.64], "O82": [3.71, 6.18, 6.26], "O88": [10.52, 3.88, 0.19], "O90": [3.24, 8.68, 5.98], "O92": [9.03, 2.1, 7.81], "O94": [9.99, 4.94, 7.38], "O96": [0.69, 9.5, 2.13], "O97": [8.18, 1.81, 0.52], "O101": [2.13, 4.5, 1.67], "O103": [4.76, 7.74, 7.94], "O104": [9.86, 7.06, 2.52], "O107": [2.19, 7.65, 3.73], "O111": [0.44, 5.09, 3.45], "O112": [2.51, 9.04, 11.15], "B113": [9.94, -0.26, 9.71]}}]}